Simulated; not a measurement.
{"formula": "Rb2RhAgH6", "space_group": "P-3m1", "property": "band gap", "method": {"name": "HSE06, without phonons or spin–orbit coupling, but for the values that name the coupling", "program": "dft", "known_error": "In our tests on 13 compounds of Ru, Rh or Os without moments, to which it gave under 2.3 eV, HSE06's gap was always wider than the measured one, by 0.35 eV on average."}, "notes": ["If this gap lies between the filled and the empty d levels of Rh, excitations within that shell can absorb light far below it."], "structure": {"cell": {"a": 5.972, "c": 5.306}, "sites": [["Rb", "2d", "1/3", "2/3", 0.2329], ["Rh", "1a", 0, 0, 0], ["Ag", "1b", 0, 0, 0.5], ["H", "6i", 0.133, 0.867, 0.8205]], "relaxed_in": "r²SCAN", "starting_structure": "a calculated one, made by putting other elements into a structure from the Materials Project or the Crystallography Open Database and relaxing it with the learned potential PET-OMat"}, "values": {"band_gap_eV": 3.37, "gap_type": "direct", "valence_top_at": "L", "conduction_bottom_at": "L", "least_direct_gap_eV": 3.37, "band_gap_with_spin_orbit_eV": 3.35}, "ground_state": {"method": "r²SCAN", "program": "dft", "energy_above_hull_meV_per_atom": 7, "band_gap_eV": 2.66, "magnetic_order": "none"}, "notes_on_the_results": {"notes": ["The gap with spin–orbit coupling is HSE06's, less the 0.02 eV that the coupling takes from the gap in r²SCAN on this structure."]}, "run_times": {"this_property": ["HSE06 single point with band energies (10 atoms, 80 k-points, bands at 4 k-points): 11 s on 16 vCPUs (AMD EPYC).", "r²SCAN+SOC single point with band energies (10 atoms, 80 k-points, with a search for the band edges over many further k-points): 5 s on 16 vCPUs (AMD EPYC).", "Together these used 4.3 vCPU-minutes.", "Of these, the runs added for a study of the band edges with spin–orbit coupling (methods run: r²SCAN+SOC) used 80 vCPU-seconds.", "A calculation may also rest on runs that weren't added for it."]}}